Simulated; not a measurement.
{"subject": "AlN with O on 6.25% of the N sites (3.0×10²¹ cm⁻³)", "series": ["Dopants on 6.25% of the N sites of AlN (3.0×10²¹ cm⁻³)", "O on N in AlN"], "host": {"name": "AlN", "space_group": "P6_3mc", "conventional_vectors_ang": {"a": [3.107, 0.0, 0.0], "b": [-1.554, 2.691, 0.0], "c": [0.0, 0.0, 4.979]}, "about": "Its lattice was relaxed beforehand in our DFT code, with r²SCAN.", "conduction_edge_at": "Γ", "valence_edge_at": "Γ"}, "cell": {"about": "One neutral dopant in a periodic cell with the undoped lattice, so the dopants form an ordered array, all of them substitutional, with no pairs, clusters or compensating defects. It doesn't show whether so much can be dissolved, or how much of it would be active in a real sample. In particular, one neutral dopant can't form a negative DX centre by taking another's electron.", "formula": "Al16N15O", "nearest_dopants_apart_ang": 6.2, "vectors_ang": [[3.107, -5.382, 0.0], [-6.214, 0.0, 0.0], [0.0, 0.0, -9.958]]}, "structure": {"method": "r²SCAN in VASP 6.6.1 (our patched build), on a k-mesh of 4×4×4, shifted off Γ, with our own optimiser. PBEsol first relaxed 6 starts with no symmetry in a cell of 72 atoms: the dopant on its site, with its neighbours moved out or in, with a bond broken in either of two ways, and shaken. r²SCAN then relaxed the lowest few there, each with the symmetry that it nearly had, and the best once more with no symmetry and a bond stretched. The lowest, and up to three others that might be lower at this concentration, were then relaxed in this cell. A form with less symmetry is taken only if it's lower by about 0.03 eV. In r²SCAN, a dopant whose valence differs from the replaced atom's began with a moment, and unless one is given lost it, or was lower without it. A hybrid's own relaxation, which wasn't run, might trap a carrier that this leaves free. On a k-mesh of 6×6×6, shifted off Γ, the best form's forces were large, so it was relaxed again there.", "site": "N site, beside 4 Al", "point_group": "3m", "keeps_the_site's_symmetry": true, "dopant's_move_ang": 0.1, "bonds_ang": ["Al 1.901", "Al 1.947", "Al 1.947", "Al 1.947"], "the_replaced_atom's_bonds_ang": ["Al 1.888", "Al 1.888", "Al 1.888", "Al 1.900"], "atoms_near_the_dopant_ang": ["O 0.000 0.000 0.000", "Al 0.000 0.000 -1.901", "Al 0.000 1.814 0.706", "Al 1.571 -0.907 0.706", "Al -1.571 -0.907 0.706", "N 1.559 -0.900 -2.403", "N -1.559 -0.900 -2.403", "N 0.000 1.800 -2.403"]}, "lattice_strain": {"method": "r²SCAN in VASP 6.6.1 (our patched build): the doped cell's stress, less the undoped cell's and corrected for the plane waves' cutoff and the forces left on its atoms, over the host's stiffness. This is the strain that would free the cell, to first order, averaged over the dopant's orientations. It includes the free carriers' own effect. The bands below are at the undoped lattice, and the gap's further change is the undoped host's under this strain, in r²SCAN.", "known_error": "Against measured lattices, for 17 dopants in Si, Ge, diamond, GaAs, GaSb and two oxides, the median error in the strain over the dopants' density was 0.25 Å³, or 9%, with every sign right, which passed our check. In those oxides, Nb's in SrTiO₃ was 1% too large, and Sn's in In₂O₃ 37% too small. It has no layered host. ", "mean_linear_strain_percent": 0.323, "by_axis_percent": {"across c": 0.181, "along c": 0.607}, "linear_strain_over_the_dopants'_density_ang3": 1.08, "gap's_further_change_eV": -0.066}, "bands": {"method": "Each method is a self-consistent run in VASP 6.6.1 (our patched build) on the structure above, with a Gaussian smearing of 0.08 eV and no spin–orbit coupling. Our own script unfolds its orbitals by projecting them on the host's Bloch states. A doped cell's band edge is where most of the weight of the host's edge state has gone, so the dopant's own states may lie in the gap beyond it. Where the dopant splits degenerate states, an edge or valley is the mean of those that fold onto one k-point of the cell. Changes are from the same cell with no dopant, and an edge's own shift is against the mean potential at the cores of the host's atoms beyond the dopant's neighbours. A share on an atom is that of the weight within all the atoms' spheres. Carriers count as free where over half of their orbital (or 35%, if that gives a whole number of them) lies on the host's few states nearest the edge, or nearly all on its nearest dozen, and the edge itself holds some. Two filled orbitals that share one such state evenly count as one. The plane waves reach 430 eV, with the PAW files Al_GW, N_GW and O_GW. The undoped host's Fermi surface for that many carriers comes from fine k-meshes of its primitive cell, in the same method, at 0 K, and gives the rigid bands' values. The unfolded band's shift and slope at 4 pairs of k-points then give the values with the dopant, and those with the same carriers in a uniform background in its place. Those points lie away from the array's Bragg planes, on HSE06's surface for the nearest of 0.5, 1, 2 or 3 carriers in the cell. An ordered array also slows an orbital just by mixing in the host's states that it folds nearby, as a random alloy wouldn't. So the slope is divided by that which the same mixture of up to 14 of the nearest would have in the rigid bands. The Fermi level and the edges keep the array's repulsion between those states, except among nearly level ones, whose mean is taken. The optical mass is ne²/ε₀ωp², with ωp unscreened, so a measured plasma edge lies lower by about √ε∞. It has no enhancement by phonons. None of these functionals has the carriers' dynamical screening, which narrows a real doped crystal's gap, and only the hybrid has part of their exchange. The absorption edge is the lowest vertical transition that the carriers don't block, whether or not it's allowed, with no excitons or band tails. The band that holds no carriers is taken to shift as its edge does.", "known_error": "The masses missed our check against measured plasma energies: for 10 pairs of host and dopant, HSE06's median error was 32%, and the meta-GGAs' 19 to 34%. In HSE06, Mo in In₂O₃ got no mass, and counts as a miss. P in Ge was within 1%, Sn in In₂O₃ about 10% too light, C in GaAs 45% too heavy, and Nb in SrTiO₃ 65% too light. Two labs' masses for Al in ZnO themselves differ by a factor of 1.8. The rise of the absorption edge, or of the Fermi level over the valence edge, missed our check: for 10 donors in oxides and GaN, HSE06's was always above the measured one, by a median of 0.24 eV, or 82%, and the meta-GGAs' by 0.23 to 0.29 eV. It had the right order in 39 of the 41 pairs of one lab's samples that differ by over 0.05 eV. The gap's narrowing by carriers missed our check: for Si in β-Ga₂O₃ and Zn in GaAs, HSE06 gave only about 12% of that inferred from measurements, and the meta-GGAs about 5%. Which of a dopant's carriers are bound, and its own levels, weren't checked against measurements, and one dopant in a cell can't be a mixture of charge states. Mo on 6.25% of In₂O₃'s In sites has no free electrons here in HSE06, though measured Mo-doped films have 2 to 5×10²⁰ cm⁻³. In our tests on F in ZnO and Al in Si, a cutoff of 620 eV with finer grids moved the meta-GGAs' change of gap, Fermi level and mass by at most 1%. For Al in 54 atoms of Si, a finer k-mesh moved HSE06's by 3%, 1% and under 1%. The array's shape matters. For 147 dopants in two shapes of cell, scaled to one concentration, r²SCAN's change of gap differed by a median of 0.012 eV (28% of it), and for one in ten by over 0.04 eV, or more than its own size. Between two shapes of cell, for 120 donors and acceptors in r²SCAN, the dopant's effect on the Fermi level differed by a median of 0.006 eV (2% of its depth), and for one in ten by over 0.04 eV (9%). Its effect on the mass differed by under 4% of the mass for nine in ten. ", "HSE06, a screened hybrid": {"k_mesh": "3×3×3, through Γ", "spin": "It was run without spin.", "outcome": "The dopant mixes so strongly with the host's conduction band that its electrons are neither clearly free nor clearly bound, so they are given no number, Fermi level or mass.", "undoped_gap_eV": 5.584, "conduction_edge": {"note": "It isn't well defined, since the dopant spreads its weight over levels that lie well apart.", "split_between": [{"shift_eV": -0.914, "weight_percent": 68}, {"shift_eV": 0.492, "weight_percent": 28}]}, "valence_edge": {"shift_eV": -0.142, "weight_kept_percent": 96, "on_the_dopant_percent": 1.5}, "conduction_band_at_the_level_that_one_electron_for_each_dopant_would_reach": {"slope_over_the_undoped_band's": 1.0, "at_each_pair_of_k_points": [0.93, 0.95, 0.95, 1.11], "with_only_the_seven_nearest_put_down_to_the_array": 0.98, "with_the_array's_own_slowing": 0.91, "weight_kept_percent": 89, "on_the_dopant_percent": 4.8, "mostly_in_its_shell": "p", "on_the_replaced_atom_when_undoped_percent": 1.2}}, "r²SCAN, a meta-GGA": {"k_mesh": "6×6×6, shifted off Γ", "spin": "It was run without spin.", "outcome": "Each dopant gives 1 free electron to the host's conduction band, or 3.0×10²¹ cm⁻³.", "undoped_gap_eV": 4.882, "gap_change_eV": -0.52, "conduction_edge": {"shift_eV": -0.662, "weight_kept_percent": 74, "on_the_dopant_percent": 12.0, "split_between": [{"shift_eV": -0.662, "weight_percent": 74}, {"shift_eV": 0.542, "weight_percent": 23}]}, "valence_edge": {"shift_eV": -0.142, "weight_kept_percent": 96, "on_the_dopant_percent": 1.5}, "free_electrons": {"with_the_dopant": {"fermi_level_above_the_conduction_edge_eV": 1.46, "fermi_level_above_the_valence_edge_eV": 5.822, "optical_mass_in_electron_masses": 0.558, "unscreened_plasma_energy_eV": 2.72}, "undoped_in_a_uniform_background": {"gap_change_eV": -0.036, "fermi_level_above_the_conduction_edge_eV": 0.996, "absorption_edge's_rise_eV": 1.079, "optical_mass_in_electron_masses": 0.545, "unscreened_plasma_energy_eV": 2.76}, "undoped_with_rigid_bands": {"fermi_level_above_the_conduction_edge_eV": 1.004, "absorption_edge's_rise_eV": 1.123, "optical_mass_in_electron_masses": 0.548, "optical_mass_by_axis": {"across c": 0.596, "along c": 0.471}, "unscreened_plasma_energy_eV": 2.75, "states_at_the_fermi_level_per_eV_cm3": 1.4e+22}, "rigid_bands'_change_with_spin_orbit_coupling": {"fermi_level's_depth_eV": 0.0, "optical_mass_percent": 0}}, "band_at_the_fermi_surface": {"slope_over_the_undoped_band's": 0.98, "at_each_pair_of_k_points": [0.94, 0.95, 0.96, 1.04], "with_only_the_seven_nearest_put_down_to_the_array": 0.96, "with_the_array's_own_slowing": 0.9, "weight_kept_percent": 90, "on_the_dopant_percent": 4.4, "mostly_in_its_shell": "p", "on_the_replaced_atom_when_undoped_percent": 1.2}, "notes": ["The dopant's effect on the Fermi level's depth is uncertain. Against the uniform background it's +0.46 eV by the sampled k-points, but +0.19 eV by the two cells' own k-meshes, of a depth of 1.46 eV."]}, "TASK, a meta-GGA made for band gaps": {"k_mesh": "6×6×6, shifted off Γ", "spin": "It was run without spin.", "outcome": "The dopant mixes so strongly with the host's conduction band that its electrons are neither clearly free nor clearly bound, so they are given no number, Fermi level or mass.", "undoped_gap_eV": 5.876, "conduction_edge": {"note": "It isn't well defined, since the dopant spreads its weight over levels that lie well apart.", "split_between": [{"shift_eV": -0.805, "weight_percent": 70}, {"shift_eV": 0.483, "weight_percent": 27}]}, "valence_edge": {"shift_eV": -0.149, "weight_kept_percent": 96, "on_the_dopant_percent": 1.4}, "conduction_band_at_the_level_that_one_electron_for_each_dopant_would_reach": {"slope_over_the_undoped_band's": 0.98, "at_each_pair_of_k_points": [0.93, 0.95, 0.96, 1.05], "with_only_the_seven_nearest_put_down_to_the_array": 0.96, "with_the_array's_own_slowing": 0.88, "weight_kept_percent": 88, "on_the_dopant_percent": 4.9, "mostly_in_its_shell": "p", "on_the_replaced_atom_when_undoped_percent": 1.2}}, "LAK, a meta-GGA made for gaps and bonding": {"k_mesh": "6×6×6, shifted off Γ", "spin": "It was run without spin.", "outcome": "Each dopant gives 1 free electron to the host's conduction band, or 3.0×10²¹ cm⁻³.", "undoped_gap_eV": 5.365, "gap_change_eV": -0.634, "conduction_edge": {"shift_eV": -0.77, "weight_kept_percent": 70, "on_the_dopant_percent": 13.0, "split_between": [{"shift_eV": -0.77, "weight_percent": 70}, {"shift_eV": 0.5, "weight_percent": 26}]}, "valence_edge": {"shift_eV": -0.136, "weight_kept_percent": 96, "on_the_dopant_percent": 1.5}, "free_electrons": {"with_the_dopant": {"optical_mass_in_electron_masses": 0.565, "unscreened_plasma_energy_eV": 2.71}, "undoped_in_a_uniform_background": {"gap_change_eV": -0.091, "fermi_level_above_the_conduction_edge_eV": 0.975, "absorption_edge's_rise_eV": 1.004, "optical_mass_in_electron_masses": 0.549, "unscreened_plasma_energy_eV": 2.75}, "undoped_with_rigid_bands": {"fermi_level_above_the_conduction_edge_eV": 0.998, "absorption_edge's_rise_eV": 1.118, "optical_mass_in_electron_masses": 0.552, "optical_mass_by_axis": {"across c": 0.599, "along c": 0.478}, "unscreened_plasma_energy_eV": 2.74, "states_at_the_fermi_level_per_eV_cm3": 1.4e+22}}, "band_at_the_fermi_surface": {"slope_over_the_undoped_band's": 0.98, "at_each_pair_of_k_points": [0.92, 0.94, 0.95, 1.05], "with_only_the_seven_nearest_put_down_to_the_array": 0.95, "with_the_array's_own_slowing": 0.87, "weight_kept_percent": 87, "on_the_dopant_percent": 5.2, "mostly_in_its_shell": "p", "on_the_replaced_atom_when_undoped_percent": 1.1}, "notes": ["It's given no Fermi level with the dopant, since the sampled k-points put it 1.48 eV into the band, but the cell's own k-mesh 1.18 eV."]}}, "run_times": ["PBEsol relaxation of a doped cell in VASP, 6 runs (72 atoms): 221 to 486 s each on 8 vCPUs (AMD EPYC).", "r²SCAN relaxation of a doped cell in VASP, 2 runs (72 atoms): 625 to 1,022 s each on 32 vCPUs (AMD EPYC).", "r²SCAN relaxation of a doped cell in VASP (32 atoms): 264 s on 8 vCPUs (Intel Xeon).", "r²SCAN bands of the doped cell in VASP, 2 runs (32 atoms): 230 to 352 s each on 16 vCPUs (AMD EPYC, Intel Xeon).", "r²SCAN stress of the doped cell in VASP, 2 runs (32 atoms): 520 to 560 s each on 8 vCPUs (AMD EPYC).", "r²SCAN stress of the undoped cell in VASP (32 atoms): 405 s on 8 vCPUs (AMD EPYC).", "r²SCAN relaxation of a doped cell in VASP (32 atoms): 465 s on 16 vCPUs (Intel Xeon).", "r²SCAN bands of the undoped cell in VASP (32 atoms): 158 s on 16 vCPUs (Intel Xeon).", "r²SCAN bands of the undoped cell with carriers in a uniform background in VASP (32 atoms): 135 s on 16 vCPUs (AMD EPYC).", "TASK bands of the doped cell in VASP (32 atoms): 255 s on 16 vCPUs (Intel Xeon).", "TASK bands of the undoped cell in VASP (32 atoms): 138 s on 16 vCPUs (Intel Xeon).", "TASK bands of the undoped cell with carriers in a uniform background in VASP (32 atoms): 199 s on 16 vCPUs (Intel Xeon).", "LAK bands of the doped cell in VASP (32 atoms): 163 s on 16 vCPUs (AMD EPYC).", "LAK bands of the undoped cell in VASP (32 atoms): 217 s on 16 vCPUs (Intel Xeon).", "LAK bands of the undoped cell with carriers in a uniform background in VASP (32 atoms): 143 s on 16 vCPUs (AMD EPYC).", "HSE06 bands of the doped cell in VASP (32 atoms): 678 s on 32 vCPUs (Intel Xeon).", "HSE06 bands of the undoped cell in VASP (32 atoms): 1,044 s on 32 vCPUs (AMD EPYC).", "HSE06 bands of the undoped cell with carriers in a uniform background in VASP (32 atoms): 684 s on 32 vCPUs (Intel Xeon)."]}